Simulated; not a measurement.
{"formula": "Y7Au2Se2", "space_group": "Imm2", "property": "magnetic moments under pressure", "method": {"name": "r²SCAN, from cells of slightly less and more volume with the shape and atoms relaxed, at 0 K", "program": "dft", "known_error": "In our tests of r²SCAN on three strongly magnetic metals, the net moment's fall with pressure was within 12% of the measured one in two of them, but three times too small in YFe₂, and in 29 crystals whose d ln m/d ln V was 1 or more, another meta-GGA found no magnetic order in half, and typically differed by a factor of two in the rest."}, "notes": ["The values leave out spin–orbit coupling."], "caution": "The crystal's structure or ground state is in some doubt; see the notes after the results.", "values": {"log_moment_slope_with_log_volume": -0.18, "hydrostatic_bulk_modulus_GPa": 66.2}, "structure": {"cell": {"a": 3.969, "b": 15.224, "c": 9.593}, "sites": [["Y", "2a", 0, 0, 0], ["Y", "4d", 0, 0.1172, 0.4054], ["Y", "4d", 0, 0.3165, 0.6122], ["Y", "4d", 0, 0.367, 0.2481], ["Au", "4d", 0, 0.2393, 0.9092], ["Se", "2a", 0, 0, 0.6563], ["Se", "2b", 0, 0.5, 0.7522]], "relaxed_in": "r²SCAN", "starting_structure": "a calculated one, made by putting other elements into a structure from the Materials Project or the Crystallography Open Database and relaxing it with the learned potential PET-OMat"}, "ground_state": {"method": "r²SCAN", "program": "dft", "energy_above_hull_meV_per_atom": 37, "magnetic_order": "ferromagnetic", "kind_of_order_is_decided_in_this_method": false}, "notes_on_the_results": {"notes": ["With 2% less and more volume (steps of 0.02 in ln V), and the shape and atoms relaxed, in the same magnetic order, the pressure changes by +1.38 and −1.27 GPa, which is a bulk modulus of 66.2 GPa. Each 1% of volume changes a by 0.29%, b by 0.29% and c by 0.42%.", "The integral of the spin density's size, which is 0.29 μB per atom, changes by +0.32% when squeezed and by −0.40% when stretched, so d ln m/d ln V is −0.18. The net moment changes by +0.017 and −0.020 μB per formula unit.", "The remaining notes are on the crystal's structure and ground state.", "The magnetic order is undecided, since the lowest states are too close to rank with confidence. DFT often gives a metal weak moments that the real one lacks, so this one's may not be real."]}, "run_times": {"this_property": ["r²SCAN relaxation in a fixed cell, 6 runs (11 atoms, 320 k-points, spin-polarised): from 2.0 min (5 steps) to 8.1 min (4 steps) on 16 vCPUs, summing to 22 min."]}}